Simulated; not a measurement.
{"formula": "ScRuSbO6", "space_group": "P4_2nm", "property": "electronic permittivity and Born charges", "method": {"name": "HSE06 perturbation theory, with the ions held, on the structure from r²SCAN, in its magnetic order", "program": "dft", "known_error": "In our tests of HSE06 on 15 magnetic insulators, beside four in which it gave no value or didn't finish, the electronic permittivity was typically 6% from the measured one, and no crystal's mean error was much over 10%, except in two compounds of Eu, whose values were 20 and 51% too high, but no tested crystal had a moment on a 4d or 5d metal."}, "notes": ["The indices and the reflectance, at normal incidence, hold well below the gap and above the vibrations, and the polarisability is by Clausius and Mossotti's relation. A single permittivity is a mean over directions, and the single index and the reflectance follow from the mean electronic permittivity. The principal indices are listed lowest first, and the birefringence is their spread.", "Tensors have x along a and y in the plane of a and b, and a Born tensor is that of the atom at its site's listed position, with a row for each direction of the field. An element's sites are numbered in the structure's order.", "The structure's stability wasn't tested in HSE06.", "The values leave out spin–orbit coupling.", "The remaining notes are on the crystal's structure and ground state.", "The magnetic orders were compared without spin–orbit coupling, which is strong on Ru, and can change which is lowest.", "r²SCAN can choose the wrong magnetic order, or give one to a crystal that really has none."], "caution": "Some of these results are doubtful; see the notes after them.", "values": {"electronic_permittivity": 5.19, "refractive_index": 2.28, "principal_refractive_indices": [2.22, 2.22, 2.387], "birefringence": 0.167, "reflectance_below_the_gap": 0.152, "electronic_polarisability_Å3_per_formula_unit": 14.3, "electronic_permittivity_tensor": [[4.93, 0, 0], [0, 4.93, 0], [0, 0, 5.7]], "born_charges_e": [{"site": "Sc", "mean": 4.31, "tensor": [[4.17, -0.44, 0], [-0.44, 4.17, 0], [0, 0, 4.6]]}, {"site": "Ru", "mean": 4.69, "tensor": [[4.65, -1.51, 0], [-1.51, 4.65, 0], [0, 0, 4.77]]}, {"site": "Sb", "mean": 5.5, "tensor": [[5.43, -0.47, 0], [-0.47, 5.43, 0], [0, 0, 5.64]]}, {"site": "O1", "mean": -2.24, "tensor": [[-2.04, -0.77, -0.51], [-0.77, -2.04, -0.51], [-0.52, -0.52, -2.66]]}, {"site": "O2", "mean": -2.39, "tensor": [[-2.2, -0.9, 0.28], [-0.9, -2.2, 0.28], [0.59, 0.59, -2.78]]}, {"site": "O3", "mean": -2.62, "tensor": [[-2.9, -1.69, -0.22], [-1.69, -2.9, -0.22], [-0.12, -0.12, -2.07]]}]}, "structure": {"cell": {"a": 4.679, "c": 9.415}, "sites": [["Sc", "2a", 0, 0, 0], ["Ru", "2a", 0, 0, 0.3304], ["Sb", "2a", 0, 0, 0.664], ["O", "4c", 0.1866, 0.1866, 0.4956], ["O", "4c", 0.2004, 0.2004, 0.1661], ["O", "4c", 0.2017, 0.2017, 0.8235]], "relaxed_in": "r²SCAN", "starting_structure": "a calculated one from the Alexandria database"}, "ground_state": {"method": "r²SCAN", "program": "dft", "energy_above_hull_meV_per_atom": 39, "magnetic_order": "antiferromagnetic"}, "notes_on_the_results": {"notes": ["Where the gap without exact exchange is narrow or closed, as it is here, HSE06's electronic permittivity can be far off.", "The remaining notes are on the crystal's structure and ground state.", "Without a U, the gap in r²SCAN of a compound with moments on an open d shell can be several times too narrow."]}, "run_times": {"this_property": ["HSE06 single point (36 atoms, 32 k-points, spin-polarised): 2.8 min on 16 vCPUs (Intel Xeon).", "HSE06 DFPT permittivity and Born charges with their ground state (36 atoms, 32 k-points, further k-points of its own for the field's response, spin-polarised): 23 min on 32 vCPUs (Intel Xeon).", "Together these used 13 vCPU-hours."]}}